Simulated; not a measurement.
{"formula": "YMg2Pd4Sn", "space_group": "R-3m", "property": "electric field gradients and quadrupole couplings", "method": {"name": "r²SCAN", "program": "our DFT code", "known_error": "In our tests on 74 crystals, 83 quadrupole couplings of various elements lay typically 10% from the measured ones, and within 25% four times in five, though small ones can be far off."}, "notes": ["The gradients are for atoms at rest. Vzz is the tensor's principal value of largest size. A coupling is the size of eQVzz/h, for the isotope's tabulated quadrupole moment Q (Stone, IAEA, INDC(NDS)-0833, 2021). A site's number counts its element's sites in the structure's order.", "Spin–orbit coupling is left out, which can move the gradients at and beside Sn. In our tests it moved some heavy elements' by next to nothing, and Bi's in Bi₂Se₃ by over half."], "caution": "Some of these results are doubtful; see the notes after them.", "structure": {"cell": {"a": 4.672, "c": 22.532}, "sites": [["Y", "3a", 0, 0, 0], ["Mg", "6c", 0, 0, 0.2485], ["Pd", "6c", 0, 0, 0.1277], ["Pd", "6c", 0, 0, 0.3799], ["Sn", "3b", 0, 0, 0.5]], "relaxed_in": "r²SCAN", "starting_structure": "a calculated one from the Alexandria database"}, "values": {"sites": {"Y": {"Vzz_1e21_V_per_m2": 3.41, "asymmetry": 0.0}, "Mg": {"Vzz_1e21_V_per_m2": -0.18, "asymmetry": 0.0, "Vzz_axis": "along c (towards a neighbouring Pd)", "isotope": "25Mg", "quadrupole_coupling_size_MHz": 0.862, "highest_NQR_line_MHz": 0.259}, "Pd1": {"Vzz_1e21_V_per_m2": 8.62, "asymmetry": 0.0, "isotope": "105Pd", "quadrupole_coupling_size_MHz": 138, "highest_NQR_line_MHz": 41.3}, "Pd2": {"Vzz_1e21_V_per_m2": -3.72, "asymmetry": 0.0, "isotope": "105Pd", "quadrupole_coupling_size_MHz": 59.3, "highest_NQR_line_MHz": 17.8}, "Sn": {"Vzz_1e21_V_per_m2": -4.35, "asymmetry": 0.0}}}, "ground_state": {"method": "r²SCAN", "program": "our DFT code", "energy_above_hull_meV_per_atom": 88, "magnetic_order": "none"}, "notes_on_the_results": {"notes": ["The gradient at Pd1 and Pd2 is what is left of large parts that cancel. In our repeats of gradients over 0.3 × 10²¹ V/m² that passed our other checks, our DFT code's and VASP's sizes differed by over a quarter at 3 of 36 sites of Pd and 12 of 55 of Pt.", "At Y, Pd1, Pd2 and Sn, a coarser mesh of k-points may change the gradient by up to a quarter, or by 0.04 × 10²¹ V/m² where it is small."]}, "run_times": {"this_property": ["Our DFT code, r²SCAN single point with electric field gradients (8 atoms, 2,916 k-points): 14 s on 16 vCPUs (AMD EPYC).", "Our DFT code, r²SCAN single point with electric field gradients (8 atoms, 1,372 k-points): 26 s on 4 vCPUs (AMD EPYC).", "Together these used 5.5 vCPU-minutes."]}}